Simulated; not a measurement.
{"formula": "Sr2GaAl2", "space_group": "C2/m", "property": "optical response and colour of a metal", "method": {"name": "r²SCAN", "program": "dft", "known_error": "In our tests on 21 metals, its reflectance near 633 nm missed the measured one by 4 percentage points in the median, but by 19 to 28 in copper, TiN and AuAl₂, and in an earlier test by 38 in VN."}, "notes": ["The spectrum is that of independent particles, without local fields or spin–orbit coupling. The free electrons' damping isn't calculated, but taken as 0.1 eV. The transitions between bands are smeared by 0.1 eV, and their lifetimes, which would smooth peaks and dips, are left out.", "A reflectance is a flat surface's at normal incidence, and the colour is that of its mirror reflection in daylight. They and ε are means over polarisations. The film is free-standing and has that mean ε, and the sunlight is AM1.5G. The sphere is far smaller than the wavelength, and a value for a range is a mean over photon energy. The dip is the lowest clear local minimum from 390 to 750 nm, and its place is only rough.", "The lowest plasmon is taken as the first energy at which ε₁ rises through zero with an ε₂ under 2, or under 5 if that zero is sharp. The strongest peak of energy loss can lie far higher. Over 8 eV ε₁ often grazes zero, so the plasmon can be many eV wide, and another zero could have counted. Its energy hasn't been tested against measurement."], "values": {"unscreened_plasma_energy_of_free_electrons_eV": 2.61, "least_unscreened_plasma_energy_over_polarisations_eV": 1.62, "polarisation_of_plasmon_and_onset": "in the direction in which the crystal conducts best", "lowest_plasmon_eV": 11.2, "interband_onset_eV": null, "reflectance_percent": {"450 nm": 44, "550 nm": 44, "633 nm": 50, "650 nm": 51}, "permittivity_at_633_nm": {"ε1": -1.5, "ε2": 14}, "dip_in_reflectance": {"wavelength_nm": 520, "reflectance_percent": 43}, "interband_ε2": {"0.5 eV": 40, "0.75 eV": 24, "1 eV": 20, "1.25 eV": 20, "1.5 eV": 19, "2 eV": 13, "3 eV": 11, "5 eV": 5.1}, "plasmonic_quality_−ε1/ε2_at_633_nm": 0.1, "colour_CIELAB": {"L*": 73, "a*": 4, "b*": 1, "C*": 4}, "sunlight_absorbed_by_an_opaque_piece_percent": 50, "daylight_through_a_10_nm_film_percent": 36, "width_of_hyperbolic_range_eV": 0.0, "absorption_of_a_small_sphere_in_water_um2_per_um3": {"400 to 700 nm": 19, "700 to 1350 nm": 6.4}, "mean_interband_ε2_from_800_to_2500_nm": 23}, "structure": {"cell": {"a": 12.311, "b": 4.392, "c": 11.767, "beta": 113.58}, "sites": [["Sr", "4i", 0.1101, 0, 0.3953], ["Sr", "4i", 0.289, 0, 0.858], ["Ga", "4i", 0.4419, 0, 0.1873], ["Al", "4i", 0.033, 0, 0.9086], ["Al", "4i", 0.3959, 0, 0.3855]], "relaxed_in": "r²SCAN", "starting_structure": "a calculated one from the Alexandria database"}, "ground_state": {"method": "r²SCAN", "program": "dft", "energy_above_hull_meV_per_atom": 49, "magnetic_order": "none"}, "notes_on_the_results": {"notes": ["The free electrons' plasma energy is 2.61 eV (3.4 along b, 2.4 at 5° from c and 1.6 nearly perpendicular to the bc plane). The plasmon is given for light polarised in the direction in which the crystal conducts best. That polarisation's ε₁ first rises through zero at 1.11 eV, but with an ε₂ of 17 that is too damped to count as a plasmon. The lowest zero that is sharp, or has little loss, is the plasmon at 11.20 eV.", "For light polarised in the direction in which the crystal conducts best, the ε₂ of the transitions between bands is already over 1 at 0.3 eV, the lowest energy that is looked at, so no onset is given. A clear window, in which it stays under 1 just above the plasmon, is looked for only where the plasmon lies under 5 eV.", "At 633 nm, by axis, ε is −3.2 + 17i at 13° from c, −1.5 + 12i along b and 0.34 + 13i at 36° from a. Depending on the polarisation, the reflectance runs from 46 to 55%, a contrast of 9 points.", "The absorption of a small sphere of it in water has no strong, clear peak between 0.5 and 5 eV, but rises to 106 μm² per μm³ by 5 eV. The sphere's plasmon needs ε₁ near −3.5 and a small ε₂.", "From 1.29 eV to 4.02 eV, ε₁ is negative for one polarisation and positive for another, and that is the widest of several such stretches. But to count as hyperbolic it has to be larger in size than ε₂ in both, and no such range is 0.05 eV wide. Within that stretch it comes nearest at 3.28 eV, where ε is −5.4 + 9.1i along b and 3.0 + 8.2i perpendicular to the bc plane."]}, "run_times": {"this_property": ["r²SCAN single point with independent-particle optics (10 atoms, 240 k-points, 141 bands, k·p interpolation between the k-points): 44 s on 16 vCPUs (AMD EPYC)."]}}